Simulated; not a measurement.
{"formula": "Bi2Mg4O9", "space_group": "P-3c1", "property": "relaxed structure and formation energy", "method": {"name": "r²SCAN", "program": "dft", "known_error": "On oxides and halides in our tests, it missed measured formation enthalpies by 0.07 eV per atom and volumes by 1% on average. Its competing phases and elements may have used any of our builds. Put on one zero, their energies agreed within 0.13 meV per atom in nine of ten, but about one magnetic run in fifty ended in another state."}, "notes": ["A learned potential took the relaxation's first steps, and DFT finished it. No distortion of lower symmetry was looked for, except any that an order of spins or orbitals brings, so the crystal may be unstable against one.", "The values with spin–orbit coupling rest on a further run, with no atom moved. All the others leave it out. In our tests on four compounds of Pb, formation energies lay 0.12 eV per atom below measured enthalpies on average without the coupling, and 0.03 below with it.", "The hull is built from a list of measured and predicted phases of these elements, in the same method. Most of those were relaxed by a learned potential and then loosely by DFT, which in a few left the potential's cell as it was.", "Without spin–orbit coupling, which lowers free atoms of Tl, Pb, Bi and Po, the cohesive energy is too high.", "A label such as Mg1 counts that element's sites, in the structure's order.", "The formation energy is relative to rhombohedral Bi, hcp Mg and O₂ molecules.", "Our list of phases has no other structure of this formula, so none was compared.", "The gap in r²SCAN is typically 20 to 30% too narrow, by our tests."], "structure": {"cell": {"a": 5.287, "c": 14.23}, "sites": [["Bi", "4c", 0, 0, 0.1406], ["Mg", "4d", "1/3", "2/3", 0.0166], ["Mg", "4d", "1/3", "2/3", 0.3124], ["O", "6f", 0.2966, 0, 0.25], ["O", "12g", 0.0298, 0.3704, 0.9163]], "relaxed_in": "r²SCAN", "before_relaxation": {"source": "a calculated one from the Alexandria database", "space_group": "P-3c1", "cell": {"a": 5.363, "c": 14.433}, "sites": [["Bi", "4c", 0, 0, 0.1409], ["Mg", "4d", "1/3", "2/3", 0.0173], ["Mg", "4d", "1/3", "2/3", 0.3126], ["O", "6f", 0.298, 0, 0.25], ["O", "12g", 0.0308, 0.3736, 0.9164]]}}, "values": {"formation_energy_eV_per_atom": -2.036, "energy_above_hull_meV_per_atom": 0, "cohesive_energy_eV_per_atom": 4.5, "band_gap_eV": 1.85, "gap_is_direct": false, "least_direct_gap_eV": 1.9, "density_g_per_cm3": 6.35, "volume_Å3_per_atom": 11.48, "magnetic_order": "none", "formation_energy_with_spin_orbit_eV_per_atom": -1.976, "band_gap_with_spin_orbit_eV": 1.89, "least_direct_gap_with_spin_orbit_eV": 1.93, "dimensions_of_bonding": 3, "is_polar": false, "nearest_neighbours_Å": {"Bi–O": 2.05, "Mg–O": 2.06}, "neighbours": {"Bi": "6 O (3 at 2.05 and 3 at 2.21 Å) [BiO₆ octahedron, angles 76 to 105°]", "Mg1": "6 O (3 at 2.06 and 3 at 2.13 Å) [MgO₆ octahedron, angles 80 to 100°]", "Mg2": "6 O (3 at 2.07 and 3 at 2.17 Å) [MgO₆ octahedron, angles 79 to 103°]", "O1": "2 Mg at 2.07 Å and 2 Bi at 2.21 Å", "O2": "1 Bi at 2.05 Å and 3 Mg (1 at 2.06, 1 at 2.13 and 1 at 2.17 Å)"}, "shortest_distances_of_other_pairs_Å": {"Mg–Mg": 2.91, "Bi–Bi": 3.11, "Bi–Mg": 3.13}, "lowest_mixture_of_other_formulas": [{"formula": "MgO", "space_group": "Fm-3m", "share_of_atoms": 0.533, "formation_energy_eV_per_atom": -2.973, "structure_is_from": "the Materials Project"}, {"formula": "BiO2", "space_group": "C2/c", "share_of_atoms": 0.4, "formation_energy_eV_per_atom": -1.1, "structure_is_from": "the Materials Project"}, {"formula": "O2", "space_group": "C2/m", "share_of_atoms": 0.067, "formation_energy_eV_per_atom": -0.028, "structure_is_from": "the Materials Project"}], "energy_above_that_mixture_meV_per_atom": -8}, "notes_on_the_results": {"notes": ["Through its 6 O, Bi shares a face with 1 Bi, edges with 3 Mg, and corners with 9 Mg. Through its 6 O, Mg1 shares a face with 1 Mg, edges with 3 Mg, and corners with 6 Bi and 3 Mg (Mg–O–Mg 135°). Through its 6 O, Mg2 shares a face with 1 Mg, edges with 3 Bi, and corners with 3 Bi and 6 Mg (Mg–O–Mg 117 to 135°).", "The relaxed crystal is itself among the listed phases, one from Alexandria.", "No moments survive from a start with parallel spins.", "The band gap is indirect, from M to Γ. The least direct gap lies at Γ."]}, "run_times": {"relaxation_and_ground_state": ["The learned potential PET-MAD, first guess at the structure, which DFT may not use (30 atoms): 10 s on 4 vCPUs (AMD EPYC).", "r²SCAN single point, 3 runs (30 atoms): from 7 s (36 k-points) to 21 s (144 k-points) on 4 vCPUs, summing to 44 s.", "r²SCAN relaxation (30 atoms, 36 k-points, 5 steps): 14 s on 4 vCPUs (AMD EPYC 9R45).", "r²SCAN single point with band energies (30 atoms, 36 k-points, bands at 48 k-points): 38 s on 4 vCPUs (Intel Xeon Platinum 8488C).", "r²SCAN single point with band energies (30 atoms, 36 k-points, bands at 11 k-points): 3 s on one H100 GPU.", "r²SCAN+SOC single point with band energies (30 atoms, 36 k-points, bands at 7 k-points): 29 s on 4 vCPUs (AMD EPYC 9R45).", "Together these used 9.0 vCPU-minutes and 3 s of an H100."]}}